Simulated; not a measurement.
{"formula": "BaLaGa3O7", "space_group": "Cmm2", "property": "Bader charges", "method": {"name": "r²SCAN, with Bader's analysis of the density", "program": "our DFT code", "known_error": "In our tests on over 100 crystals, our DFT code's and VASP's mean charges of an element differed by 0.01 e in the median, and by about 0.3 e at most, in perchlorates, where our DFT code's match a calculation with all the electrons."}, "notes": ["Sites are numbered by element in the order of the structure's list, and are given only where an element's atoms differ by 0.05 e or more.", "A Bader charge is not an oxidation state: in a salt it's usually smaller, and in an alloy it also counts how the atoms share the space.", "Our own script averages the atoms' charges, and gives any maximum of the density on a bond between two like atoms of a non-metal or metalloid to those atoms.", "The remaining notes are on the crystal's structure and ground state.", "The gap in r²SCAN is typically 20 to 30% too narrow, by our tests."], "structure": {"cell": {"a": 11.473, "b": 11.628, "c": 5.42}, "sites": [["Ba", "4e", 0, 0.1625, 0], ["La", "4d", 0.3384, 0, 0.0168], ["Ga", "4c", 0.25, 0.25, 0.498], ["Ga", "4d", 0.1488, 0, 0.4743], ["Ga", "4e", 0, 0.3609, 0.5368], ["O", "2a", 0, 0, 0.3565], ["O", "2b", 0, 0.5, 0.7061], ["O", "4d", 0.1596, 0, 0.8051], ["O", "4e", 0, 0.3748, 0.2037], ["O", "8f", 0.1274, 0.2955, 0.6927], ["O", "8f", 0.2166, 0.123, 0.3021]], "relaxed_in": "r²SCAN", "starting_structure": "a calculated one from the Alexandria database"}, "values": {"mean_charges_e": {"Ba": 1.63, "La": 2.23, "Ga": 1.89, "O": -1.36}, "charges_of_unlike_sites_e": {"Ga1": 1.92, "Ga2": 1.88, "Ga3": 1.87}, "mean_basin_volumes_Å3": {"Ba": 24.0, "La": 19.2, "Ga": 9.0, "O": 15.8}}, "ground_state": {"method": "r²SCAN", "program": "our DFT code", "energy_above_hull_meV_per_atom": 0, "magnetic_order": "none"}, "run_times": {"this_property": ["Our DFT code, r²SCAN single point with Bader charges (24 atoms, 128 k-points): 37 s on 16 vCPUs (AMD EPYC)."]}}